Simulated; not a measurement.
{"formula": "GaAlN2", "space_group": "I-42d", "property": "point defect", "of": {"defect": "Mg on Ga's site"}, "method": {"name": "HSE06 supercell at one k-point, with the atoms held where r²SCAN left them after a search in PBEsol, and corrected for its size", "program": "VASP 6.6.1, with our DFT code for the band gap and the permittivities, and pydefect 0.10.1 for the correction", "known_error": "Only two deep acceptors' levels were checked, which were 0.06 and 0.13 eV deeper than measured; it binds localised holes less deeply than our study in r²SCAN, by up to 2 eV in the widest gaps."}, "notes": ["Charges from +1 to −1 were calculated, in a supercell of 80 atoms whose images lie 9.9 Å apart. There, at one mean-value k-point, away from Γ, VASP relaxed seven defect structures with PBEsol, and then, with r²SCAN, the best at each charge that the defect held. A relaxation stops, often at its first step in the second functional, once it is predicted to gain under 4 meV more in the first or 8 meV in the second, and that gain is counted. One that runs out of steps may have up to 50 meV left. The size correction (after Kumagai and Oba) uses a static permittivity of 8.9.", "Only the nearest neighbours are listed, so longer bonds may be left out.", "The remaining notes are on the crystal's structure and ground state.", "The gap in r²SCAN is typically 20 to 30% too narrow, by our tests."], "caution": "Some of these results are doubtful; see the notes after them.", "structure": {"cell": {"a": 4.432, "c": 8.871}, "sites": [["Ga", "4a", 0, 0, 0], ["Al", "4b", 0, 0, 0.5], ["N", "8d", 0.2626, 0.25, 0.125]], "relaxed_in": "r²SCAN", "starting_structure": "a calculated one from the Alexandria database"}, "values": {"host_band_gap_eV": 4.23, "stable_charges": [0, -1], "further_charges_may_be_stable": true, "transition_levels": [{"charges": "0/-1", "above_valence_band_eV": null, "below_conduction_band_eV": null}]}, "ground_state": {"method": "r²SCAN", "program": "our DFT code", "energy_above_hull_meV_per_atom": 14, "magnetic_order": "none"}, "notes_on_the_results": {"notes": ["VASP then ran HSE06 on two of the defect's structures and on the perfect cell, with the atoms held. Those are the states that were stable in r²SCAN or might become so, and the hybrid hasn't tested any other charge. The valence-band top is the perfect cell's highest level, moved by r²SCAN's step from its k-point to the true top, and the gap of 4.2 eV is HSE06's by our DFT code.", "As the Fermi level rises through the gap, the defect's charge goes from 0 to −1. (0/−1) isn't settled: at a charge of 0, the study in r²SCAN, with self-interaction taken out, traps its hole, and the hybrid binds it less than that study does, and by under 0.6 eV if at all, on a structure from that study. It isn't known whether the defect can turn positive.", "Counting from the valence-band top, the study from r²SCAN's energies, in the same gap, has (0/−1) at 0.83 eV. That study's energy at a charge of 0 isn't plain r²SCAN's, whose self-interaction tends to spread a carrier. The trapped hole's energy is taken from its orbital, as calculated in the same structure without that carrier.", "At a charge of −1, it has 4 N at 2.04 Å, where Ga had 4 N at 1.95 Å.", "With self-interaction taken out, the study in r²SCAN traps a hole 0.83 eV from the valence-band top, at a charge of 0. Methods can differ by half an eV or more on such a carrier, even on one structure.", "These further numbers aren't settled. A state at a charge of 0 isn't counted, since a carrier is bound less than in r²SCAN with its self-interaction taken out. If it is counted, then by HSE06's own states, at 0 and −1, (0/−1) lies 0.52 eV above the valence-band top.", "No starting structure put a second hole into the first one's distortion, so a state with two may lie lower than any here, which would deepen its level or add one.", "HSE06 often makes so wide a gap too narrow, by a few tenths of an eV or, in the widest, by over 2 eV, so levels may lie further from one edge or both than is given, and one just inside the true gap may be missed.", "The remaining notes are on the crystal's structure and ground state.", "Another structure of this formula, one from the Materials Project in space group P3m1, lies 6 meV per atom below the crystal."]}, "run_times": {"this_property": ["Our DFT code, r²SCAN single point (8 atoms, 5×5×5 k-mesh): 5 s on 4 vCPUs (AMD EPYC).", "Our DFT code, HSE06 single point with band energies (8 atoms, 75 k-points, bands at 1 k-point): 14 s on 16 vCPUs (AMD EPYC).", "Our DFT code, r²SCAN single point with band energies (8 atoms, 245 k-points, bands at 4 k-points): 5 s on 4 vCPUs (AMD EPYC).", "Our DFT code, r²SCAN DFPT Γ-point phonons, permittivity and Born charges with their ground state (8 atoms, 5×5×5 k-mesh, further k-points of its own for the field's response): 22 s on 4 vCPUs (AMD EPYC).", "pydefect, finite-size charge corrections, 10 runs: 2 to 3 s each on 4 vCPUs, summing to 23 s.", "Its runs, timed or not, include those on the perfect crystal, and the semilocal search for the defect's structures."]}}